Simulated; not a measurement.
{"formula": "GdPd2In", "space_group": "Fm-3m", "property": "Bader charges", "method": {"name": "r²SCAN, with Bader's analysis of the density", "program": "our DFT code", "known_error": "In our tests on over 100 crystals, our DFT code's and VASP's mean charges of an element differed by 0.01 e in the median, and by about 0.3 e at most, in perchlorates, where our DFT code's match a calculation with all the electrons."}, "notes": ["A Bader charge is not an oxidation state: in a salt it's usually smaller, and in an alloy it also counts how the atoms share the space.", "Our own script averages the atoms' charges, and gives any maximum of the density on a bond between two like atoms of a non-metal or metalloid to those atoms.", "Electrons between the atoms, as in an electride, count as an atom's unless the density has a maximum there.", "The remaining notes are on the crystal's structure and ground state.", "A real form can lie above another if it is made at high pressure or temperature. DFT can also misrank two forms, as r²SCAN puts rutile above anatase, and hcp Co above bcc.", "r²SCAN can choose the wrong magnetic order in a metal."], "structure": {"cell": {"a": 6.794}, "sites": [["Gd", "4a", 0, 0, 0], ["Pd", "8c", 0.25, 0.25, 0.25], ["In", "4b", 0.5, 0.5, 0.5]], "relaxed_in": "r²SCAN", "starting_structure": "a measured one from the Crystallography Open Database"}, "values": {"mean_charges_e": {"Gd": 1.58, "Pd": -0.91, "In": 0.23}, "mean_basin_volumes_Å3": {"Gd": 16.1, "Pd": 21.4, "In": 19.5}}, "ground_state": {"method": "r²SCAN", "program": "our DFT code", "energy_above_hull_meV_per_atom": 30, "magnetic_order": "antiferromagnetic"}, "notes_on_the_results": {"notes": ["The remaining notes are on the crystal's structure and ground state.", "The crystal lies 30 meV per atom above another structure of this formula, one built by analogy in space group P6_3/mmc."]}, "run_times": {"this_property": ["Our DFT code, r²SCAN single point with Bader charges (8 atoms, 1,372 k-points, spin-polarised): 35 s on 16 vCPUs (AMD EPYC)."]}}